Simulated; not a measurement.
{"formula": "YInF6", "space_group": "Fm-3m", "property": "dielectric response", "method": {"name": "r²SCAN perturbation theory, at 0 K", "program": "dft", "known_error": "In our tests against measurements, in r²SCAN, electronic permittivities of main-group and closed-shell compounds were typically 4% too high (65 crystals), and static ones under 20 were 4% off (85, mostly measured at room temperature)."}, "notes": ["The indices and the reflectance, at normal incidence, hold well below the gap and above the vibrations, and the polarisability is by Clausius and Mossotti's relation.", "Tensors have x along a and y in the plane of a and b, and a Born tensor is that of the atom at its site's listed position, with a row for each direction of the field.", "The listed frequencies are harmonic, at Γ and transverse, with each degenerate set given once, and a negative one is imaginary. Stability away from Γ wasn't calculated.", "The remaining notes are on the crystal's structure and ground state.", "The gap of a halide in r²SCAN is typically 25 to 35% too narrow, by our tests."], "caution": "Some of these results are doubtful; see the notes after them.", "values": {"static_permittivity": 5.54, "electronic_permittivity": 1.94, "ionic_permittivity": 3.6, "refractive_index": 1.39, "principal_refractive_indices": [1.394, 1.394, 1.394], "birefringence": 0.0, "reflectance_below_the_gap": 0.027, "electronic_polarisability_Å3_per_formula_unit": 8.72, "static_permittivity_tensor": [[5.54, 0, 0], [0, 5.54, 0], [0, 0, 5.54]], "electronic_permittivity_tensor": [[1.94, 0, 0], [0, 1.94, 0], [0, 0, 1.94]], "born_charges_e": [{"site": "Y", "mean": 3.71}, {"site": "In", "mean": 3.28}, {"site": "F", "mean": -1.17, "tensor": [[-2.15, 0, 0], [0, -0.67, 0], [0, 0, -0.67]]}], "infrared_active_frequencies_cm-1": [159, 252, 495], "permittivity_that_each_adds": [2.78, 0.02, 0.8], "other_optical_frequencies_cm-1": [-16, 114, 208, 452, 618], "highest_polar_longitudinal_frequency_cm-1": 599}, "structure": {"cell": {"a": 8.488}, "sites": [["Y", "4a", 0, 0, 0], ["In", "4b", 0.5, 0.5, 0.5], ["F", "24e", 0.2558, 0, 0]], "relaxed_in": "r²SCAN", "starting_structure": "a calculated one from the Alexandria database"}, "ground_state": {"method": "r²SCAN", "program": "dft", "energy_above_hull_meV_per_atom": 53, "magnetic_order": "none"}, "notes_on_the_results": {"notes": ["Of the 3.60 that the ions add to the mean permittivity, 2.78 comes from the vibration at 159 cm⁻¹ (kinetic energy 75% F, 15% Y and 10% In) and 0.80 from that at 495 cm⁻¹ (89% F).", "The lowest optical vibration's kinetic energy is 100% F, and the highest one's 100% F.", "The lowest frequency is too near zero to tell whether the crystal would distort, since for such a vibration a real one under 29 cm⁻¹ can't be told from an imaginary one.", "The structure's symmetry forbids piezoelectricity."]}, "run_times": {"this_property": ["r²SCAN DFPT Γ-point phonons, permittivity and Born charges with their ground state (8 atoms, 4×4×4 k-mesh, further k-points of its own for the field's response): 26 s on 4 vCPUs (AMD EPYC)."]}}